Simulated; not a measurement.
{"formula": "CdUMoO6", "space_group": "P4_2nm", "property": "magnetic ground state among collinear orders", "method": {"name": "r²SCAN+U (U = 1 eV on uranium and 2.7 eV on Mo)", "program": "dft", "known_error": "On oxides and halides of Ce and uranium we have tested it on only two measured magnets, which are too few to give its error."}, "notes": ["The moments are spins alone, and a site's is that within a sphere whose radius is about 0.4 of its atom's shortest bond. That holds only a third to three quarters of a 4d or 5d ion's spin.", "The values with spin–orbit coupling rest on a further run, with no atom moved and the spins started along c. All the others leave it out.", "The gap in r²SCAN+U may be too narrow, but a U on Mo or W can also open a gap in a crystal that is really a metal."], "caution": "Some of these results are doubtful; see the notes after them.", "values": {"magnetic_order": "ferromagnetic", "kind_of_order_is_decided_in_this_method": true, "net_moment_μB_per_formula_unit": 2.0, "magnetisation_T": 0.19, "site_moments_μB": {"U": 0.2, "Mo": 1.06}, "with_spin_orbit": {"sizes_of_spin_moments_μB": {"U": 0.17, "Mo": 1.06}, "net_spin_moment_μB_per_formula_unit": 1.98}, "without_it_on_the_same_k_points": {"sizes_of_spin_moments_μB": {"U": 0.2, "Mo": 1.06}, "net_spin_moment_μB_per_formula_unit": 2.0}, "list_of_orders": [{"order": "parallel spins", "energy_meV_per_magnetic_atom": 0}, {"order": "spins opposed in 1/4 of the Mo–Mo pairs at 4.89 Å and 1/4 at 6.08 Å", "energy_meV_per_magnetic_atom": 4.4}, {"order": "spins opposed in none of the Mo–Mo pairs at 4.89 Å and half at 6.08 Å", "energy_meV_per_magnetic_atom": 4.7}, {"order": "spins opposed in all of the Mo–Mo pairs at 4.89 Å and half at 6.08 Å", "energy_meV_per_magnetic_atom": 6.7}]}, "structure": {"cell": {"a": 4.895, "c": 9.999}, "sites": [["Cd", "2a", 0, 0, 0], ["U", "2a", 0, 0, 0.3308], ["Mo", "2a", 0, 0, 0.6617], ["O", "4c", 0.1799, 0.1799, 0.5031], ["O", "4c", 0.203, 0.203, 0.8189], ["O", "4c", 0.2131, 0.2131, 0.1804]], "relaxed_in": "r²SCAN+U (U = 1 eV on uranium and 2.7 eV on Mo)", "starting_structure": "a calculated one from the Alexandria database"}, "ground_state": {"method": "r²SCAN+U", "program": "dft", "energy_above_hull_meV_per_atom": 85}, "notes_on_the_results": {"notes": ["By their coarse meshes of k-points, the list's energies can be several meV off.", "This is the lowest state found from nine collinear starts. The list's distances and energies, per Mo, are from rougher runs with fewer k-points, on the structure relaxed from parallel spins. With the two compared states relaxed and with the full k-points, the best other state of short period (spins opposed in all of the pairs at 4.89 Å and half at 6.08 Å) lies 7.6 meV per Mo higher. An order that turns over less often, as with two layers up and two down, or unevenly, as with one spin in four, lies closer to parallel spins, at +4.4 meV per Mo with the full k-points, but isn't counted as the best other state. At least one more order whose period is longer than the shortest in its direction lies closer too, and isn't counted either. The list leaves out further states, from +8.7 up.", "The electrons with a U may settle in several states, and this is the lowest that a search found in this cell. A run that starts from free atoms' orbitals, with high parallel spins, ends instead in another insulating state. That lies 30 meV per atom above the lowest state that a search of the orbitals finds, with both on a starting guess that a learned potential had relaxed and DFT hadn't."]}}